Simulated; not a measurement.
{"film": "amorphous InGaZnO₄ (cooled at 270 K/ps)", "defect": "an oxygen vacancy", "method": "Plane-wave PAW DFT in VASP 6.6.1, with the potentials In_d, Ga_d_GW, Zn, O and H, at 450 eV, in a periodic amorphous cell of about 72 metal atoms, made self-consistent at the one k-point (¼, ¼, ¼). Each run begins with a rough one in PBEsol, which in a charged cell gives a BRMIX warning, as it starts from neutral atoms. Every run is a single point at a structure that r²SCAN relaxed in our DFT code, in a cell that a learned potential had quenched. A defect's structure is a minimum from a search about one site. It needn't be the lowest there, nor its charge the stable one. The cell has one defect for about 100 O, and a uniform background cancels any charge. Its O are matched to the perfect film's by the least movement, which also names any vacant site, and a distance from the defect is from the nearest of that site and its H. The O K edge is the absorption of X-rays by one O's 1s electron, in the dipole approximation, as the mean of three polarisations. The cell is made self-consistent, without spin, with a whole 1s electron or half of one taken from that O and from the cell, in the meta-GGA r²SCAN or LAK. With that density held, the empty levels are found at four special k-points. A line's energy is its level, plus the cost in total energy of the whole hole in the same functional, plus one constant for each method, which puts crystalline ZnO's highest peak at 537.6 eV, the median of seven published spectra, which span 1.1 eV. Lines are Gaussians, 1 eV wide at half height, and there are no vibrations or excitations of a second electron. Everything is for 528 to 548 eV. The edge is where the cross-section first reaches 0.25 Mb, the mean energy is weighted by it, and a peak is a maximum that stands out by 3% of the highest. An initial-state shift is the depth of r²SCAN's 1s level with no hole, less the mean in the perfect cell. For that, the levels of the half of the atoms that lie furthest from the defect are aligned with the perfect cell's. The O is the hydroxyl's, or at a vacancy the one within 4 Å whose level the vacancy changes most, up or down. It's compared with the O at the same site of the perfect film. A film's spectrum would be the mean over all its O. In, Ga and Zn count as bonded to O within 2.65, 2.35 and 2.5 Å, and to H within 2.45, 2.2 and 2.25, and H to O within 1.3.", "film's_making": "The film is modelled by 8 cubic, periodic and stoichiometric cells of 168 atoms, with no surface and no hydrogen of their own. A learned potential cooled each from a melt, at 270 K/ps from 1,900 to 700 K, at no pressure. r²SCAN relaxed the cells to zero pressure, though a cube keeps a shear stress of about 1 GPa, and aged them: it put a vacancy (neutral, and +2) or a proton at each O, or a hydride beside each metal atom, relaxed, undid that and relaxed again, and kept any form that was over 0.04 eV lower with no O–O or metal–metal bond. A wider search can still find lower ones. A sputtered or ALD film isn't made so, and its structure may differ.", "known_errors": "At three sites in r²SCAN with a whole hole, a 3×3×3 mesh in place of the four k-points changed the cross-section by 1% on average, and moved the edge and peaks by at most 0.1 eV, though a faint peak can come or go. No larger cell was tried, and no second code has repeated a spectrum.", "lab_check": "Six measured peaks of crystalline β-Ga₂O₃, In₂O₃ and Mg(OH)₂ were compared with our nearest ones. On the scale that we had fixed beforehand, from the highest peaks of ZnO and MgO, r²SCAN's with a whole hole were 1.0 eV off on average, or 30% of the peaks' spacing, which misses our bar of 15%. That matched different peaks of MgO, so after seeing the spectra we set the scale here on ZnO alone. On it the miss is 0.5 eV (15%) with a whole hole in either functional, which is no fresh test. Half a hole does as well on the oxides, but gives no separate first peak in the hydroxide. The heights weren't checked, and we found no measured spectrum of a film like these or of a defect.", "series": "O K edges: oxygen vacancies in amorphous InGaZnO₄ (cooled at 270 K/ps)", "cell": {"name": "cell 6, site 136", "atoms_with_no_defect": "In24 Ga24 Zn24 O96", "side_Å": 12.91, "film's_density_g/cm³": 5.75}, "charge": "0", "metals_about_the_vacant_site_in_the_perfect_film": "InGa2", "atoms_within_4_Å_of_the_defect_or_described_below,_by_their_numbers_in_this_cell,_xyz_in_Å": "the vacant site: 0.00 0.00 0.00; Ga 40: -0.29 0.54 1.30; Ga 44: 0.51 1.00 -0.97; O 84: -1.92 -0.46 1.20; In 10: -1.65 -1.48 -0.69; O 75: -0.17 -2.59 0.28; O 116: -0.90 -0.50 -2.42; O 120: 0.33 -0.39 2.74; O 86: 1.33 2.52 -0.01; O 125: -0.65 2.23 -1.94; O 137: -0.57 2.17 2.12; O 117: 1.69 1.07 -2.41; In 5: 0.94 -2.33 2.20; O 114: -3.32 -0.10 -1.06; O 87: 2.82 -1.71 1.33; In 22: -2.43 1.17 -2.48; Zn 61: -3.60 0.48 0.87; Zn 70: -1.98 -1.88 2.58; Zn 67: 1.21 -3.77 -0.49", "about_this_form": ["The perfect film here is a lower form of the cell, to which the search for this defect led.", "The film doesn't go back once this defect is undone, so its changes include a lasting rearrangement."], "O": "atom 117", "is": "the most changed O within 4 Å", "neighbours_(and_how_many_O_each_metal_has)": "Ga at 1.86 Å (5 O), Ga at 1.86 Å (3 O), Ga at 2.16 Å (5 O)", "from_the_defect_Å": 3.13, "in_the_perfect_film": "Ga at 1.78 Å (4 O), Ga at 1.79 Å (5 O)", "moved_from_there_Å": 0.59, "initial-state_shift_in_r²SCAN_eV": 0.11, "of_which_the_change_from_the_perfect_film_eV": 0.77, "absorption_in_the_perfect_film": {"cross-section_in_Mb_at_every_0.5_eV_from_528_eV": {"r²SCAN, whole hole": "0.00 0.00 0.00 0.00 0.01 0.03 0.07 0.14 0.27 0.39 0.52 0.71 0.95 1.11 1.07 0.92 0.77 0.73 0.76 0.78 0.77 0.66 0.56 0.55 0.54 0.50 0.45 0.40 0.36 0.30 0.26 0.25 0.26 0.29 0.33 0.35 0.35 0.36 0.40 0.43 0.48", "r²SCAN, half a hole": "0.00 0.00 0.00 0.00 0.02 0.05 0.09 0.16 0.24 0.30 0.42 0.55 0.71 0.88 1.02 1.11 1.05 0.95 0.92 0.97 0.94 0.83 0.78 0.76 0.75 0.71 0.62 0.53 0.45 0.37 0.32 0.31 0.32 0.36 0.39 0.37 0.37 0.41 0.44 0.48 0.52", "LAK, whole hole": "0.00 0.00 0.00 0.00 0.01 0.03 0.08 0.16 0.30 0.42 0.53 0.72 0.92 1.03 1.02 0.93 0.80 0.75 0.74 0.74 0.74 0.63 0.53 0.51 0.50 0.47 0.44 0.39 0.36 0.31 0.25 0.24 0.26 0.28 0.32 0.35 0.34 0.36 0.38 0.42 0.46"}, "peaks_in_eV_(and_Mb)": {"r²SCAN, whole hole": "534.6 (1.12), 537.7 (0.78)", "r²SCAN, half a hole": "535.5 (1.11), 537.6 (0.97)", "LAK, whole hole": "534.7 (1.04)"}, "edge_eV": {"r²SCAN, whole hole": 531.94, "r²SCAN, half a hole": 532.1, "LAK, whole hole": 531.84}, "mean_energy_eV": {"r²SCAN, whole hole": 538.48, "r²SCAN, half a hole": 538.84, "LAK, whole hole": 538.42}}, "absorption_with_the_defect": {"cross-section_in_Mb_at_every_0.5_eV_from_528_eV": {"r²SCAN, whole hole": "0.00 0.00 0.00 0.00 0.00 0.00 0.02 0.09 0.28 0.54 0.66 0.73 0.91 1.01 0.88 0.68 0.58 0.57 0.65 0.72 0.77 0.83 0.84 0.91 0.89 0.75 0.62 0.50 0.41 0.39 0.37 0.35 0.34 0.31 0.28 0.29 0.29 0.27 0.26 0.29 0.31", "r²SCAN, half a hole": "0.00 0.00 0.00 0.00 0.00 0.02 0.05 0.12 0.32 0.52 0.60 0.65 0.72 0.88 0.99 0.87 0.72 0.68 0.69 0.72 0.85 0.93 1.01 1.15 1.11 0.97 0.86 0.70 0.57 0.55 0.52 0.48 0.42 0.36 0.34 0.35 0.32 0.29 0.30 0.32 0.36", "LAK, whole hole": "0.00 0.00 0.00 0.00 0.00 0.01 0.04 0.14 0.35 0.54 0.59 0.69 0.89 1.01 0.87 0.65 0.56 0.58 0.67 0.70 0.73 0.78 0.80 0.87 0.85 0.71 0.60 0.50 0.41 0.37 0.35 0.33 0.33 0.30 0.27 0.28 0.28 0.26 0.26 0.28 0.31"}, "peaks_in_eV_(and_Mb)": {"r²SCAN, whole hole": "534.5 (1.01), 539.7 (0.93)", "r²SCAN, half a hole": "535.0 (0.99), 539.6 (1.16)", "LAK, whole hole": "534.5 (1.01), 539.7 (0.89)"}, "edge_eV": {"r²SCAN, whole hole": 531.95, "r²SCAN, half a hole": 531.86, "LAK, whole hole": 531.79}, "mean_energy_eV": {"r²SCAN, whole hole": 538.55, "r²SCAN, half a hole": 538.89, "LAK, whole hole": 538.49}}, "change_from_the_perfect_film_eV": {"edge": {"r²SCAN, whole hole": 0.01, "r²SCAN, half a hole": -0.24, "LAK, whole hole": -0.05}, "mean energy": {"r²SCAN, whole hole": 0.06, "r²SCAN, half a hole": 0.05, "LAK, whole hole": 0.07}}, "run_times": ["r²SCAN ground state, with core levels and field gradients, in VASP, 2 runs (167 to 168 atoms): 804 to 823 s each on 16 vCPUs (AMD EPYC).", "r²SCAN single point with a core hole, and its absorption at that density, in VASP, 2 runs (167 to 168 atoms): 2,242 to 2,344 s each on 16 vCPUs (AMD EPYC, Intel Xeon).", "r²SCAN single point with half a core hole, and its absorption at that density, in VASP, 2 runs (167 to 168 atoms): 1,618 to 2,746 s each on 16 vCPUs (AMD EPYC, Intel Xeon).", "LAK single point with a core hole, and its absorption at that density, in VASP, 2 runs (167 to 168 atoms): 1,839 to 2,365 s each on 16 vCPUs (Intel Xeon).", "LAK ground state, with core levels and field gradients, in VASP, 2 runs (167 to 168 atoms): 806 to 942 s each on 16 vCPUs (AMD EPYC, Intel Xeon)."]}